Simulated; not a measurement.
{"formula": "Mg2PtSn", "space_group": "P6_3/mmc", "property": "relaxed structure and formation energy", "method": {"name": "r²SCAN", "program": "our DFT code", "known_error": "On alloys and other crystals with few anions or none in our tests, it missed measured formation enthalpies by 0.05 eV per atom and volumes by 1.5% on average. Its competing phases and elements may have used any of our builds. Put on one zero, their energies agreed within 0.13 meV per atom in nine of ten, but about one magnetic run in fifty ended in another state."}, "notes": ["A learned potential took the relaxation's first steps, and DFT finished it. No distortion of lower symmetry was looked for, except any that an order of spins or orbitals brings, so the crystal may be unstable against one.", "The values with spin–orbit coupling rest on a further run, with no atom moved. All the others leave it out. In our tests on six compounds, our DFT code and VASP differed by 0.01 eV per atom on average in the coupling's effect on the formation energy.", "The hull is built from a list of measured and predicted phases of these elements, in the same method. Most of those were relaxed by a learned potential and then loosely by DFT, which in a few left the potential's cell as it was.", "In our tests the cohesive energies of 22 transition metals missed by 0.4 eV per atom on average, and a compound carries its elements' errors in proportion.", "The states at the Fermi level are averaged over about 0.1 eV.", "The formation energy is relative to hcp Mg, fcc Pt and grey Sn.", "r²SCAN puts grey tin, the reference for Sn, about 0.1 eV per atom too far below white tin, the metal (against the real difference in Mehl et al., arXiv:2010.07168). So a metal's formation energy can be about 0.1 eV too high for each Sn atom, as our fit to measured intermetallics also finds, with a wide scatter. That changes its energy above the hull only where elemental Sn is a competing phase."], "structure": {"cell": {"a": 4.611, "c": 8.467}, "sites": [["Mg", "4f", "1/3", "2/3", 0.5762], ["Pt", "2c", "1/3", "2/3", 0.25], ["Sn", "2b", 0, 0, 0.25]], "relaxed_in": "r²SCAN", "before_relaxation": {"source": "a calculated one, made by putting other elements into a structure from the Materials Project or the Crystallography Open Database and relaxing it with the learned potential PET-OMat", "space_group": "P6_3/mmc", "cell": {"a": 4.648, "c": 8.505}, "sites": [["Mg", "4f", "1/3", "2/3", 0.5749], ["Pt", "2c", "1/3", "2/3", 0.25], ["Sn", "2b", 0, 0, 0.25]]}}, "values": {"formation_energy_eV_per_atom": -0.597, "energy_above_hull_meV_per_atom": 20, "cohesive_energy_eV_per_atom": 3.69, "band_gap_eV": 0.0, "states_at_fermi_level_per_eV_per_atom": 0.18, "unenhanced_sommerfeld_coefficient_mJ_per_K2_per_mol_of_atoms": 0.42, "density_g_per_cm3": 7.72, "volume_Å3_per_atom": 19.49, "magnetic_order": "none", "formation_energy_with_spin_orbit_eV_per_atom": -0.586, "band_gap_with_spin_orbit_eV": 0.0, "states_at_fermi_level_with_spin_orbit_per_eV_per_atom": 0.17, "dimensions_of_bonding": 3, "is_polar": false, "nearest_neighbours_Å": {"Pt–Sn": 2.66, "Mg–Pt": 2.76}, "neighbours": {"Mg": "4 Pt (1 at 2.76 and 3 at 3.04 Å), 4 Mg (1 at 2.94 and 3 at 2.96 Å) and 3 Sn at 3.04 Å", "Pt": "3 Sn at 2.66 Å and 8 Mg (2 at 2.76 and 6 at 3.04 Å)", "Sn": "3 Pt at 2.66 Å and 6 Mg at 3.04 Å"}, "lowest_mixture_of_other_formulas": [{"formula": "MgPtSn", "space_group": "F-43m", "share_of_atoms": 0.5, "formation_energy_eV_per_atom": -0.731, "structure_is_from": "OQMD"}, {"formula": "Mg2Pt", "space_group": "I4/mcm", "share_of_atoms": 0.25, "formation_energy_eV_per_atom": -0.739, "structure_is_from": "the Materials Project"}, {"formula": "Mg2Sn", "space_group": "Fm-3m", "share_of_atoms": 0.25, "formation_energy_eV_per_atom": -0.26, "structure_is_from": "the Materials Project"}], "energy_above_that_mixture_meV_per_atom": 19}, "notes_on_the_results": {"notes": ["The crystal lies 20 meV per atom above another structure of this formula, one built by analogy with a form of CaMgPtSn, in space group Cmc2_1. That structure has a formation energy of −0.617 eV per atom and 20.0 Å³ per atom, and is listed with 8 atoms in its primitive cell. On its own mesh of k-points, that structure's gap is zero in r²SCAN.", "The relaxed crystal is itself among the listed phases, one built by analogy with a form of Mg₂PtSi.", "No moments survive from a start with parallel spins."]}, "run_times": {"relaxation_and_ground_state": ["The learned potential PET-MAD, first guess at the structure, which DFT may not use (8 atoms): 18 s on 4 vCPUs (Intel Xeon).", "Our DFT code, r²SCAN single point, 4 runs (8 atoms): from 7 s (320 k-points, spin-polarised, light settings) to 8 s (726 k-points) on 4 vCPUs (Intel Xeon 6975P-C), summing to 30 s.", "Our DFT code, r²SCAN relaxation, 2 runs (8 atoms, 5 steps): 8 s (320 k-points) and 14 s (726 k-points) on 4 vCPUs (Intel Xeon 6975P-C).", "Our DFT code, r²SCAN single point with band energies (8 atoms, 405 k-points, bands at 128 k-points): 8 s on 4 vCPUs (AMD EPYC 9R45).", "Our DFT code, r²SCAN single point with density of states (8 atoms, 196 k-points, 1,568-point k-mesh for the density of states): 12 s on 4 vCPUs (Intel Xeon 6975P-C).", "Our DFT code, r²SCAN+SOC single point with density of states (8 atoms, 196 k-points, 1,568-point k-mesh for the density of states): 4 s on one H100 GPU.", "Together these used 6.0 vCPU-minutes and 4 s of an H100."]}}